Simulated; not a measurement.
{"formula": "NbRuPdPt", "space_group": "Pmmm", "property": "Mössbauer parameters", "of": {"nucleus": "99Ru"}, "method": {"name": "r²SCAN", "program": "dft", "known_error": "In our tests its isomer shifts missed 11 measured ones by 0.06 mm/s on average, of a range of 1.9."}, "notes": ["The parameters are for atoms at rest. Velocities are for the γ ray of 89.4 keV. The coupling is eQVzz, for the excited level's tabulated quadrupole moment Q of +231 mb (Stone, IAEA, INDC(NDS)-0833, 2021).", "The isomer shift is against Ru metal, from the density at the nucleus by a straight line that is fitted to the measured shifts of 11 sites. Four of those are complex ions, which we calculated in salts of our own choice. We haven't compared this nucleus's calculated couplings with measured ones.", "Spin–orbit coupling is left out, which can move the gradients at and beside Pt. In our tests it moved some heavy elements' by next to nothing, and Bi's in Bi₂Se₃ by over half."], "structure": {"cell": {"a": 3.832, "b": 3.878, "c": 4.049}, "sites": [["Nb", "1a", 0, 0, 0], ["Ru", "1f", 0.5, 0.5, 0], ["Pd", "1g", 0, 0.5, 0.5], ["Pt", "1d", 0.5, 0, 0.5]], "relaxed_in": "r²SCAN", "starting_structure": "a calculated one from the Alexandria database"}, "values": {"sites": {"Ru": {"isomer_shift_mm_per_s": -0.23, "quadrupole_coupling_mm_per_s": -0.3, "Vzz_1e21_V_per_m2": -3.87, "asymmetry": 0.6, "Vzz_axis": "along c"}}}, "ground_state": {"method": "r²SCAN", "program": "dft", "energy_above_hull_meV_per_atom": 59, "magnetic_order": "none"}, "notes_on_the_results": {"notes": ["By Löwdin's projections, Ru's d orbitals hold 7.37 electrons, and dxy + dx²−y² − (dxz + dyz)/2 − dz² is +0.05, with z along the axis of Vzz. These counts move charge from anions to cations, so they compare only between sites with like neighbours, and to about 0.03 electron. A positive imbalance makes Vzz more positive, but uneven p orbitals, which aren't counted, often outweigh it."]}, "run_times": {"this_property": ["r²SCAN single point with electric field gradients, 2 runs (4 atoms): 13 s (6,300 k-points) and 31 s (16,758 k-points) on 16 vCPUs (AMD EPYC).", "r²SCAN single point (4 atoms, 3,456 k-points): 41 s on 4 vCPUs (AMD EPYC).", "Together these used 14 vCPU-minutes."]}}